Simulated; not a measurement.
{"formula": "RbPaCl6", "space_group": "R-3m", "property": "Bader charges", "method": {"name": "r²SCAN+rVV10, with Bader's analysis of the density", "program": "our DFT code", "known_error": "In our tests on over 100 crystals, our DFT code's and VASP's mean charges of an element differed by 0.01 e in the median, and by about 0.3 e at most, in perchlorates, where our DFT code's match a calculation with all the electrons."}, "notes": ["A Bader charge is not an oxidation state: in a salt it's usually smaller, and in an alloy it also counts how the atoms share the space.", "Our own script averages the atoms' charges, and gives any maximum of the density on a bond between two like atoms of a non-metal or metalloid to those atoms.", "The values leave out spin–orbit coupling.", "The remaining notes are on the crystal's structure and ground state.", "Few compounds of Pa have been made, so a missing competing phase is likelier than usual.", "Where empty 5f levels set the gap, that in r²SCAN+rVV10 can be far narrower than a hybrid functional's, and we haven't tested it against measurement.", "With spin–orbit coupling a gap in r²SCAN+rVV10 is usually too narrow, so it needn't be nearer the real one than the gap without."], "caution": "The crystal's structure or ground state is in some doubt; see the notes after the results.", "values": {"mean_charges_e": {"Rb": 0.9, "Pa": 2.67, "Cl": -0.6}, "mean_basin_volumes_Å3": {"Rb": 29.4, "Pa": 17.5, "Cl": 33.5}}, "structure": {"cell": {"a": 9.724, "c": 9.093}, "sites": [["Rb", "3a", 0, 0, 0], ["Pa", "3b", 0, 0, 0.5], ["Cl", "18h", 0.1221, 0.8779, 0.6655]], "relaxed_in": "r²SCAN+rVV10", "starting_structure": "a calculated one from the Alexandria database"}, "ground_state": {"method": "r²SCAN+rVV10", "program": "our DFT code", "energy_above_hull_meV_per_atom": 14, "magnetic_order": "none"}, "notes_on_the_results": {"notes": ["The remaining notes are on the crystal's structure and ground state.", "The crystal's relaxation began in space group C2/m with 8 atoms in the primitive cell, and ended within 0.03 Å of the higher symmetry of space group R-3m.", "The crystal's strongest bonds, judged by their lengths, formed layers before its relaxation, and now form a three-dimensional network.", "The crystal lies 14 meV per atom above another structure of this formula, one from our own calculations in space group R-3."]}, "run_times": {"this_property": ["Our DFT code, r²SCAN+rVV10 single point with Bader charges (8 atoms, 160 k-points): 56 s on 4 vCPUs (Intel Xeon)."]}}